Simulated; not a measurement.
{"material": "amorphous SiO₂/largely crystalline HfO₂ with an oxide layer of 50% Cs and 50% Gd", "family": "dipole layers between amorphous silica and largely crystalline hafnia", "design": {"dopant": "Gd", "codopant": "Cs", "share": 50}, "added_cations_1e14_per_cm2": {"Cs": 3.63, "Gd": 3.63}, "method": "Learned potentials made this structure. NEP89 quenched the two films, and PET-MAD relaxed them, and then, with every mass set to 25 u, melted the middle of the stack at 5000 K, held it at 3200 K for 4.5 ps, cooled it to 1400 K in 9 ps and then to 100 K, and relaxed it. r²SCAN in VASP at 420 eV (PAW, Γ point, dipole correction) then relaxed it for up to 12 steps, towards 0.12 eV/Å. Atoms tagged 0 stayed where the potentials put them, and those tagged 2 moved as one body. A threshold shift is the vacuum step of a blank, which is the same stack with a layer of HfO₂, less this stack's. The learned potential is poor for open 4f shells, so it melted Y in place of Gd, and only the DFT relaxation tells the two apart. There Gd is trivalent, with its 4f electrons held in the core, so their levels are left out of the gap. Our DFT code has no PAW file of Eu, Gd or Yb with 4f in the core, so VASP calculated these cells. The undoped ones are our DFT code's.", "check_against_measurements": "This method missed its check: for six elements, differences between mean shifts were 0.32 V off, where 0.25 was allowed and predicting no change gives 0.44. That supports a large change's direction, and not its size. The other quantities are unchecked. No measured shift was compared for Cs. Measured with Gd alone, in other stacks: about −0.35 V from a cap of unknown dose, though +0.11 V without the gate's silicon overlayer (Caraveo-Frescas et al., Applied Physics Letters, 2012).", "limits": "There is no silicon channel, gate metal or fixed charge, and the layer was put at the interface by hand. The potentials have no explicit long-range electrostatics. PET-MAD's energies favour large dipoles more than r²SCAN's do, so it probably exaggerates differences between layers. The slab's free faces can set its gap. The melt's height is fixed by an assumed volume for each oxide, which the added thickness mostly repeats.", "note": "This is one small glass. Its step scatters from glass to glass by 0.6 to 1.2 V, depending on the layer, so only the mean of many is a prediction. A state's shares are of its weight inside VASP's PAW spheres, and another division would give other shares.", "zero_of_the_shifts": "The blank only adds HfO₂ to HfO₂, which should shift nothing, yet its vacuum step lies 0.26 ± 0.05 V from that of the stack with no layer, for an unknown cause. So the zero of these shifts is unsure by about that much, and those from the blank were mostly more negative than the measured ones.", "threshold_shift_of_all_cells_V": {"mean": -1.103, "standard_error": 0.09, "cells": 126, "mean_from_the_stack_with_no_layer": -0.842}, "r2SCAN": {"vacuum_step_hafnia_less_silica_eV": 1.458, "slab_gap_eV": 2.843, "highest_filled_state_shares": {"Si": 0.0, "O": 0.94, "Hf": 0.06, "Cs": 0.0, "Gd": 0.0}, "lowest_empty_state_shares": {"Si": 0.34, "O": 0.62, "Hf": 0.0, "Cs": 0.02, "Gd": 0.03}, "threshold_shift_V": -3.86, "largest_force_left_eV_per_angstrom": 0.559, "dopants": {"Cs": {"effective_coordination_number": 6.03, "oxygen_bond_angstrom": 3.149, "share_of_its_oxygens_on_Si": 0.7, "share_of_its_oxygens_on_Hf": 0.43}, "Gd": {"effective_coordination_number": 5.14, "oxygen_bond_angstrom": 2.279, "share_of_its_oxygens_on_Si": 0.37, "share_of_its_oxygens_on_Hf": 0.74}}, "Si_O_Si_bridges": 42, "oxygens_on_one_Si": 12, "O_O_bonds": 0}, "structure_from_the_learned_potentials": {"cell_angstrom": [10.5, 10.5, 30.0], "elements": "Si O O O O O Si Si Si O O Si O O O O Si O Si O O Si Si O O O Si O O Si O O Si Si O Si O Si O O Si Si Si O O O O O Si O O O O O O O O O Si O O O Si O Si O Si O O O Si O Hf Hf Hf O O O O O O O O O O O O Hf Hf Hf O O Hf Hf Hf O Hf Hf O Hf Hf O O O O O Hf O O O Hf Hf O Hf O O O Hf O Hf O O O O O O O O Hf O O O O O O Hf Hf Hf O Hf O O O O O Cs O Cs Gd Cs Gd O O Gd O O O Cs O Gd", "tags": "1110001011101001010110000001010001111000110010010101001010110110100101012222112221122111111211222121212111221111211122122111122222122121222111221111111111111111", "positions_angstrom": [[10.03, 6.652, 10.909], [9.141, 5.58, 9.99], [4.201, 8.472, 9.807], [1.648, 9.165, 5.73], [3.771, 7.743, 5.352], [7.476, 1.032, 5.993], [3.766, 10.367, 17.049], [8.667, 5.42, 8.406], [8.964, 8.667, 12.929], [2.563, 0.977, 17.13], [4.099, 2.443, 11.296], [5.131, 8.196, 6.139], [10.361, 9.451, 12.455], [7.151, 5.95, 8.286], [3.136, 3.356, 7.295], [4.938, 9.64, 12.001], [9.757, 3.975, 6.383], [9.072, 7.205, 12.098], [4.71, 3.02, 7.267], [4.259, 0.394, 9.566], [1.835, 4.204, 9.537], [0.182, 9.459, 6.346], [2.316, 7.725, 6.048], [6.136, 0.165, 8.015], [9.752, 8.157, 6.008], [8.655, 4.036, 7.572], [6.038, 0.501, 6.455], [2.234, 9.492, 11.246], [9.465, 2.635, 5.578], [2.26, 5.413, 10.523], [4.958, 1.707, 6.329], [1.26, 6.576, 5.629], [10.224, 6.617, 6.193], [3.67, 8.69, 11.436], [3.268, 3.65, 13.712], [4.971, 1.757, 10.115], [1.016, 6.373, 14.944], [5.891, 5.716, 7.297], [1.317, 1.88, 8.596], [0.708, 3.971, 7.1], [5.251, 9.678, 9.02], [4.194, 3.679, 12.392], [0.189, 0.71, 8.755], [9.818, 6.382, 7.765], [7.688, 9.619, 12.273], [0.458, 9.828, 7.922], [9.933, 0.17, 5.63], [6.326, 1.15, 10.92], [9.016, 1.282, 6.346], [3.936, 9.939, 18.625], [6.062, 6.858, 6.123], [0.091, 0.261, 10.292], [9.345, 1.273, 7.967], [4.539, 5.926, 8.188], [2.838, 6.656, 9.776], [2.402, 7.455, 7.658], [0.88, 5.8, 11.394], [9.585, 5.311, 5.455], [0.62, 9.379, 11.026], [5.709, 4.014, 12.804], [4.741, 8.423, 7.71], [0.139, 8.028, 10.242], [7.767, 5.507, 17.793], [5.104, 2.772, 8.811], [6.426, 10.03, 11.367], [5.697, 9.625, 5.632], [1.774, 3.389, 8.166], [3.373, 4.913, 11.599], [5.662, 4.224, 6.697], [8.811, 8.564, 14.466], [3.788, 7.325, 8.465], [6.522, 9.233, 9.958], [4.28, 4.45, 24.208], [7.78, 9.703, 24.227], [6.03, 1.786, 23.112], [7.78, 0.671, 22.834], [5.893, 7.243, 21.037], [0.785, 3.376, 15.708], [6.032, 8.408, 24.596], [4.281, 3.197, 22.624], [7.784, 8.452, 22.641], [8.69, 4.532, 14.241], [2.641, 9.702, 20.734], [6.028, 5.597, 24.641], [6.027, 0.352, 24.648], [4.036, 7.315, 18.606], [4.279, 2.226, 18.894], [5.992, 2.207, 17.466], [4.369, 8.582, 20.336], [4.66, 5.693, 17.289], [2.209, 4.471, 20.615], [4.28, 0.67, 22.826], [2.458, 0.765, 19.389], [0.541, 3.272, 20.527], [4.28, 9.704, 24.223], [0.78, 0.671, 22.827], [0.78, 4.452, 24.214], [7.658, 3.564, 20.484], [4.282, 8.45, 22.64], [7.769, 7.854, 20.449], [7.778, 4.45, 24.212], [9.219, 5.369, 17.095], [2.53, 0.354, 24.644], [7.444, 1.435, 18.668], [6.307, 9.525, 20.195], [2.347, 5.436, 17.441], [2.532, 7.04, 23.121], [9.526, 3.158, 24.587], [0.758, 10.294, 19.166], [9.288, 1.886, 20.947], [4.277, 3.449, 20.512], [0.675, 8.723, 20.383], [9.533, 8.41, 24.597], [2.507, 6.051, 19.464], [6.001, 4.434, 20.897], [3.213, 9.192, 16.095], [7.781, 5.926, 22.828], [9.529, 1.789, 23.116], [2.669, 7.268, 21.009], [9.532, 7.041, 23.122], [2.532, 5.599, 24.642], [9.001, 9.496, 20.116], [1.138, 7.502, 18.804], [9.63, 7.269, 21.042], [2.55, 1.979, 21.019], [2.531, 3.158, 24.579], [0.775, 3.198, 22.63], [9.531, 0.353, 24.648], [2.53, 1.787, 23.11], [7.78, 3.198, 22.627], [4.742, 3.779, 16.589], [9.53, 5.598, 24.642], [0.782, 5.923, 22.828], [9.482, 4.427, 20.298], [0.78, 8.449, 22.64], [7.672, 0.489, 20.362], [0.78, 9.705, 24.223], [6.031, 7.041, 23.12], [6.029, 3.156, 24.581], [10.163, 4.928, 15.437], [7.694, 6.76, 18.793], [6.254, 1.891, 21.008], [4.281, 5.923, 22.823], [2.53, 8.411, 24.594], [7.234, 4.093, 18.442], [2.146, 0.844, 13.926], [7.104, 2.482, 15.879], [9.691, 0.749, 16.859], [2.003, 7.482, 16.681], [8.661, 2.972, 11.705], [2.448, 3.199, 17.107], [5.135, 0.593, 16.572], [4.202, 4.875, 19.092], [6.632, 4.195, 14.845], [1.205, 2.558, 18.799], [6.619, 5.808, 16.597], [3.886, 6.468, 15.584], [6.031, 8.645, 14.998], [3.475, 7.548, 12.505], [2.814, 5.9, 13.785]]}, "structure_after_r2SCAN": {"cell_angstrom": [10.5, 10.5, 30.0], "elements": "Si O O O O O Si Si Si O O Si O O O O Si O Si O O Si Si O O O Si O O Si O O Si Si O Si O Si O O Si Si Si O O O O O Si O O O O O O O O O Si O O O Si O Si O Si O O O Si O Hf Hf Hf O O O O O O O O O O O O Hf Hf Hf O O Hf Hf Hf O Hf Hf O Hf Hf O O O O O Hf O O O Hf Hf O Hf O O O Hf O Hf O O O O O O O O Hf O O O O O O Hf Hf Hf O Hf O O O O O Cs O Cs Gd Cs Gd O O Gd O O O Cs O Gd", "tags": "1110001011101001010110000001010001111000110010010101001010110110100101012222112221122111111211222121212111221111211122122111122222122121222111221111111111111111", "positions_angstrom": [[9.959, 6.659, 10.932], [9.118, 5.571, 9.983], [4.145, 8.46, 9.787], [1.648, 9.165, 5.73], [3.771, 7.743, 5.352], [7.476, 1.032, 5.993], [3.106, 10.096, 16.925], [8.667, 5.42, 8.406], [8.855, 8.656, 12.957], [1.833, 0.635, 16.948], [3.887, 2.389, 11.185], [5.131, 8.196, 6.139], [10.253, 9.435, 12.454], [7.151, 5.95, 8.286], [3.136, 3.356, 7.295], [4.833, 9.568, 11.973], [9.757, 3.975, 6.383], [8.98, 7.198, 12.105], [4.71, 3.02, 7.267], [4.185, 0.384, 9.465], [1.757, 4.243, 9.498], [0.182, 9.459, 6.346], [2.316, 7.725, 6.048], [6.136, 0.165, 8.015], [9.752, 8.157, 6.008], [8.655, 4.036, 7.572], [6.038, 0.501, 6.455], [2.142, 9.469, 11.193], [9.465, 2.635, 5.578], [2.204, 5.437, 10.494], [4.958, 1.707, 6.329], [1.26, 6.576, 5.629], [10.224, 6.617, 6.193], [3.556, 8.631, 11.424], [3.049, 3.583, 13.567], [4.868, 1.732, 10.094], [0.469, 6.217, 14.753], [5.891, 5.716, 7.297], [1.317, 1.88, 8.596], [0.708, 3.971, 7.1], [5.218, 9.678, 9.013], [4.026, 3.621, 12.296], [0.189, 0.71, 8.755], [9.818, 6.382, 7.765], [7.591, 9.598, 12.28], [0.458, 9.828, 7.922], [9.933, 0.17, 5.63], [6.186, 1.115, 10.937], [9.016, 1.282, 6.346], [3.076, 9.567, 18.481], [6.062, 6.858, 6.123], [0.032, 0.257, 10.283], [9.345, 1.273, 7.967], [4.539, 5.926, 8.188], [2.789, 6.667, 9.74], [2.402, 7.455, 7.658], [0.833, 5.823, 11.386], [9.585, 5.311, 5.455], [0.526, 9.37, 11.034], [5.567, 3.84, 12.651], [4.741, 8.423, 7.71], [0.038, 8.03, 10.232], [7.011, 5.286, 17.608], [5.104, 2.772, 8.811], [6.322, 9.998, 11.391], [5.697, 9.625, 5.632], [1.774, 3.389, 8.166], [3.326, 4.899, 11.497], [5.662, 4.224, 6.697], [8.661, 8.576, 14.489], [3.788, 7.325, 8.465], [6.466, 9.222, 9.965], [3.322, 4.047, 23.971], [6.822, 9.299, 23.99], [5.071, 1.382, 22.875], [6.822, 0.267, 22.597], [4.953, 6.864, 20.788], [0.29, 3.098, 15.448], [5.073, 8.005, 24.359], [3.322, 2.794, 22.386], [6.825, 8.048, 22.404], [8.367, 4.338, 14.178], [1.624, 9.269, 20.489], [5.069, 5.194, 24.404], [5.068, -0.052, 24.411], [3.08, 6.938, 18.394], [3.468, 1.891, 18.666], [5.225, 2.045, 17.338], [3.402, 8.176, 20.174], [3.978, 5.409, 17.198], [1.186, 4.084, 20.355], [3.322, 0.266, 22.589], [1.491, 0.326, 19.157], [-0.401, 2.834, 20.302], [3.321, 9.301, 23.986], [-0.179, 0.268, 22.59], [-0.179, 4.048, 23.977], [6.745, 3.101, 20.209], [3.324, 8.046, 22.403], [6.826, 7.536, 20.268], [6.82, 4.046, 23.975], [8.449, 5.008, 16.938], [1.571, -0.049, 24.407], [6.624, 1.43, 18.717], [5.415, 9.156, 19.973], [1.31, 5.175, 17.181], [1.573, 6.636, 22.884], [8.568, 2.755, 24.35], [-0.183, 9.875, 18.848], [8.386, 1.473, 20.769], [3.324, 3.052, 20.302], [-0.348, 8.368, 20.17], [8.574, 8.007, 24.36], [1.496, 5.666, 19.228], [5.049, 3.972, 20.556], [2.72, 8.934, 15.88], [6.822, 5.522, 22.591], [8.571, 1.385, 22.879], [1.832, 6.814, 20.782], [8.573, 6.638, 22.885], [1.573, 5.195, 24.404], [8.09, 9.174, 19.992], [0.196, 7.162, 18.635], [8.668, 6.889, 20.809], [1.609, 1.56, 20.772], [1.573, 2.755, 24.342], [-0.183, 2.794, 22.393], [8.572, -0.05, 24.411], [1.572, 1.384, 22.873], [6.821, 2.795, 22.39], [4.049, 3.537, 16.434], [8.571, 5.195, 24.405], [-0.177, 5.519, 22.59], [8.539, 3.96, 19.974], [-0.178, 8.045, 22.403], [6.727, 0.128, 20.265], [-0.179, 9.302, 23.986], [5.072, 6.637, 22.883], [5.07, 2.753, 24.344], [9.772, 4.738, 15.453], [6.891, 6.576, 18.542], [5.249, 1.436, 20.841], [3.323, 5.52, 22.586], [1.572, 8.007, 24.357], [6.28, 3.949, 18.22], [1.926, 0.868, 13.914], [6.426, 2.185, 15.784], [8.905, 0.612, 16.629], [1.322, 7.37, 16.605], [8.554, 2.877, 11.781], [1.809, 2.936, 17.122], [4.496, 0.337, 16.554], [3.108, 4.421, 18.785], [6.285, 4.002, 14.765], [0.31, 2.113, 18.581], [5.898, 5.637, 16.382], [3.234, 6.249, 15.59], [5.728, 8.455, 15.097], [3.292, 7.474, 12.458], [2.352, 5.793, 13.697]]}, "run_times": ["melt and quench of 2 cells with the learned potential PET-MAD, 64 runs (160 atoms): 2,176 to 5,678 s each on 4 vCPUs (AMD EPYC, Intel Xeon).", "r²SCAN relaxation in VASP, 126 runs (160 atoms): 1,190 to 7,216 s each on 16 vCPUs (AMD EPYC, Intel Xeon).", "HSE06 single point in VASP, 4 runs (160 atoms): 1,273 to 1,780 s each on 16 vCPUs (AMD EPYC, Intel Xeon)."]}